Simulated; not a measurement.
{"material": "amorphous Al₅₀Si₅₀ oxynitride with 19% N", "nominal_atomic_percent": {"Al": 19.24, "N": 11.69, "O": 49.82, "Si": 19.24}, "how_its_cells_were_made": "The learned potential PET-MAD-S 1.6 cooled 6 melts of about 103 atoms (starting temperature 3900 to 4300 K) at 85 to 94 K/ps, with its pressure corrected to DFT's, to 45% of their starting temperature, and then to 300 K in a few ps. VASP, in r²SCAN+rVV10 without spin, then relaxed each glass's atoms and volume at 0 K. Springs kept the hot anions from pairing. So fast a quench leaves more disorder than a real glass has, and the composition may really crystallise or unmix.", "cell": "Number 1 of 6. One cell's values scatter about the glass's.", "atoms_in_the_cell": {"Al": 20, "N": 12, "O": 52, "Si": 20}, "structure": {"method": "A learned potential's quench, last relaxed in r²SCAN+rVV10 by our DFT code.", "cubic_cell_side_angstrom": 10.659, "positions_angstrom": {"Al": [[6.89, 2.6, 6.93], [2.72, 8.95, 9.56], [4.42, 6.04, 4.88], [0.4, 8.71, 3.25], [9.96, 1.55, 7.21], [0.41, 0.97, 4.78], [8.32, 3.84, 8.77], [8.69, 10.6, 4.51], [5.64, 8.78, 0.61], [6.64, 3.85, 2.08], [7.52, 0.72, 1.42], [8.78, 7.54, 4.67], [7.89, 8.37, 7.12], [0.78, 6.04, 5.01], [3.53, 7.84, 3.25], [2.78, 9.7, 1.5], [0.51, 0.54, 10.28], [5.08, 6.94, 9.07], [3.61, 1.02, 9.41], [4.87, 5.82, 1.4]], "N": [[3.85, 7.76, 5.02], [9.23, 5.44, 8.65], [4.08, 2.77, 9.97], [9.93, 0.18, 8.54], [0.71, 6.39, 10.34], [8.47, 6.62, 6.21], [9.43, 8.06, 8.08], [1.25, 1.99, 3.61], [2.29, 3.02, 1.63], [8.21, 2.02, 8.05], [0.8, 9.24, 9.81], [1.46, 4.96, 3.84]], "O": [[6.5, 7.0, 7.78], [9.0, 6.29, 0.72], [0.44, 6.09, 6.7], [9.44, 1.27, 5.5], [3.44, 0.5, 2.5], [5.2, 3.14, 7.45], [1.42, 0.3, 1.27], [8.16, 7.14, 3.17], [0.99, 9.09, 7.1], [7.24, 8.21, 0.97], [3.63, 4.93, 5.99], [10.28, 3.64, 2.24], [1.73, 1.67, 9.39], [5.24, 10.02, 4.23], [5.92, 10.51, 1.33], [9.5, 3.93, 10.45], [3.07, 7.16, 9.03], [4.94, 3.99, 1.48], [3.07, 10.24, 5.62], [10.56, 7.46, 4.4], [2.37, 8.15, 0.64], [6.06, 5.88, 5.36], [10.01, 1.52, 0.51], [7.86, 2.64, 1.47], [5.06, 7.08, 0.22], [10.45, 10.13, 4.08], [1.05, 0.87, 6.45], [10.52, 8.36, 1.63], [0.1, 2.99, 7.77], [3.17, 5.25, 0.4], [1.88, 4.48, 8.98], [5.31, 9.34, 6.75], [7.78, 0.38, 10.38], [5.64, 1.52, 2.99], [5.32, 8.83, 9.32], [7.41, 4.32, 7.08], [7.36, 9.97, 8.03], [6.73, 5.6, 1.67], [2.73, 2.73, 7.23], [4.35, 2.6, 5.05], [6.75, 3.68, 9.62], [4.43, 8.93, 2.09], [3.49, 10.27, 10.56], [4.22, 6.23, 2.99], [8.12, 0.24, 2.94], [5.2, 0.74, 8.59], [4.77, 5.23, 8.89], [6.72, 1.69, 5.49], [2.11, 8.85, 3.04], [2.89, 10.27, 8.22], [8.21, 9.11, 5.43], [6.51, 3.71, 3.79]], "Si": [[2.26, 5.85, 9.77], [9.83, 5.59, 10.2], [1.14, 3.63, 2.97], [10.56, 9.23, 8.34], [9.48, 2.9, 1.08], [8.27, 0.53, 8.89], [7.01, 5.85, 6.61], [9.72, 6.49, 7.43], [5.68, 9.96, 8.18], [5.04, 10.65, 2.74], [5.24, 3.71, 9.09], [3.9, 3.42, 6.37], [2.03, 10.3, 6.83], [1.58, 3.01, 8.36], [4.38, 9.27, 5.41], [7.81, 6.89, 1.64], [5.82, 2.38, 4.34], [3.53, 3.61, 0.67], [2.09, 1.45, 2.27], [0.75, 7.98, 0.37]]}}, "density": {"method": "The volume that VASP's r²SCAN+rVV10 gave after the learned potential's quench.", "known_error": "It was 4% from the measured density (root mean square) in 45 oxide glasses and dense films.", "g_per_cm3": 2.88}, "thermal_conductivity": {"method": "Calculated by the harmonic theory of Allen and Feldman, in r²SCAN+rVV10 without spin, by our plane-wave PAW DFT code. That relaxed the cell's atoms again at its volume, to 0.003 eV/Å, and found its force constants by perturbation theory, at 500 eV and Γ. They were interpolated to 4×4×4 wavevectors, with the long-ranged forces of the Born charges. A mode's diffusivity sums its couplings to the others by the heat flux, and we gave that sum's delta function a Gaussian's standard deviation of 1.5 meV, which is four spacings of the lower half of the modes. The modes have Bose–Einstein statistics, and the structure is frozen at every temperature. Anharmonicity, the long free paths of sound waves, any electrons' heat and a film's interfaces are left out.", "known_error": "It usually reads low, and it failed its check on films. For about 55 bulk oxide glasses at room temperature, it gave a median 0.8 of the measured value, and 0.65 to 1.1 for eight in ten. About a quarter of those were measured as diffusivities, which we multiplied by our own heat capacities. For 19 oxide and nitride films the median was 0.8 too, but that range was 0.5 to 1.6, and it predicted the changes between one laboratory's films no better than assuming none. In–Zn and In–Ga–Zn oxides read 0.45 to 0.75, and no oxide of Hf or Zr could be checked. Other temperatures are nearly unchecked, and the cold values can be much lower still, as Si₃N₄'s was at 100 K.", "at_300_k_w_per_m_k": 1.22, "along_x_y_and_z_at_300_k_w_per_m_k": [1.11, 1.31, 1.23], "by_temperature_w_per_m_k": {"100 K": 0.491, "150 K": 0.757, "200 K": 0.958, "250 K": 1.11, "300 K": 1.22, "400 K": 1.37, "500 K": 1.46, "600 K": 1.51}}, "dielectric_response": {"method": "Perturbation theory in r²SCAN+rVV10 by our DFT code, on a shifted 2×2×2 mesh, with the ions' part from the harmonic modes at Γ. One soft mode can dominate that part in a cell.", "known_error": "These weren't themselves checked against measurements. In 356 oxide cells both constants were a median 2% above those of a method in VASP, whose static constant erred by about 25% against measured oxides. That one was 1.6 to 1.8 times too high for five of nine films with much La or Zr, and only 0.4 to 0.6 of the four highest measured constants, those of Nb₂O₅, SrTa₂O₆, LaLuO₃ and a bismuth borate.", "electronic_dielectric_constant": 2.85, "static_dielectric_constant": 6.76, "mean_born_charges_e": {"Al": 2.8, "N": -2.13, "O": -1.82, "Si": 3.21}}, "run_times": ["r²SCAN+rVV10 relaxation, perturbation theory with a field and Allen–Feldman sums in our DFT code (104 atoms): 490 s on 16 vCPUs (AMD EPYC)."]}